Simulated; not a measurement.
{"material": "amorphous Ca₀.₆Sc₀.₄O₁.₂ on GaN", "family": "amorphous insulators on GaN and silicon carbide", "design": {"channel": "GaN", "host": "Ca", "guest": "Sc", "share": 0.4, "nitrogen": 0}, "what": "one cell of amorphous Ca₀.₆Sc₀.₄O₁.₂", "formula": "Ca30Sc20O60", "method": "Quenched from the melt with the learned potential PET-MAD, which also gave the vibrations, and relaxed with its cell in r²SCAN (our DFT code). The gap with vibrations is from one snapshot, so its difference from the gap at rest is noisy. A gap is at Γ. It passes over one filled level for every 20 anions, and up to as many empty ones that are spread over fewer than ten atoms. Our DFT code is version 0.2.0, and VASP is version 6.6.1, in our patched build r10. PET-MAD gives forces in two ways, as the gradient of its energy and by a quicker direct prediction, which needn't agree with it. This cell was quenched with the gradient, and the glasses in the method's own check against measurements with the direct forces. The optical permittivity is from r²SCAN in VASP.", "check_against_measurements": {"summary": "Barriers for holes were compared with 18 photoemission values from three groups, mostly of simple oxides on GaN. A change of insulator within one group's values was 0.63 eV off, against 1.03 eV for predicting no change, but among the metal oxides alone it was hardly better than predicting no change. Barriers for electrons failed the same check (1.6 eV off, no better than no change), and oxynitrides, the interface's own dipole and the other properties are unchecked.", "properties": {"barrier for holes": {"bar": "missed, with an error in a change of 0.63 eV, where 0.5 was allowed and predicting no change gives 1.03", "least_change_taken_as_resolved": "0.65 eV"}}, "failed": {"barrier for electrons": "an error in a change of 1.63 eV, against a bar of 0.50 and 1.60 for predicting no change"}}, "known_limit": "Against 12 measured cases on GaN and SiC, ten of this method's conduction edges were within about 0.8 eV, as often high as low. MgO's was about 3 eV too low, and that of an oxide of Al and Ti 1.5 eV too high. So a change in the barrier for electrons between insulators was no better than predicting none.", "caveats": ["By our own rule, a cell is partly crystallised if its cations' strongest Bragg peak is over half a perfect crystal's. Glassy ones have 0.15 to 0.4 of it, and some lie between.", "The hybrid's gaps of these glasses can miss those of real films by about 2 eV either way. Silica's is 9.9 eV against a measured 8.9 (Afanas'ev and Stesmans, 2000), and MgO's barriers on GaN are 2.3 eV for holes and 0.1 for electrons, against a measured 1.2 and 2.8 (Supardan and colleagues, 2019)."], "quench_ps": 14.1, "partly_crystallised": false, "density_g_cm3": 3.18, "optical_permittivity_zz": 3.539, "gap_ev": {"r2scan": 3.892, "hse06": 4.863, "dielectric_dependent_pbe0": 5.881, "dielectric_dependent_pbe0_with_vibrations": 5.733}, "cations": {"Ca": {"anions_around": 5.467, "median_bond_angstrom": 2.364}, "Sc": {"anions_around": 5.0, "median_bond_angstrom": 2.073}}, "largest_force_left_ev_angstrom": 0.023, "structure_from_learned_potential": {"lattice_angstrom": [[11.74, 0.0, 0.0], [0.0, 11.74, 0.0], [0.0, 0.0, 11.74]], "sites_fractional": [["O", 0.8858, 0.1025, 0.3527], ["O", 0.5559, 0.4038, 0.4169], ["O", 0.2061, 0.6426, 0.5083], ["Sc", 0.4238, 0.1542, 0.1364], ["O", 0.8402, 0.8648, 0.8166], ["Ca", 0.5104, 0.1026, 0.7616], ["O", 0.4894, 0.1506, 0.9709], ["O", 0.4512, 0.4095, 0.8774], ["O", 0.0988, 0.343, 0.3047], ["Sc", 0.189, 0.43, 0.4524], ["O", 0.875, 0.4302, 0.1354], ["Ca", 0.4368, 0.5437, 0.4886], ["O", 0.3454, 0.8887, 0.9071], ["Sc", 0.7579, 0.5511, 0.1054], ["Ca", 0.2791, 0.9443, 0.2556], ["Sc", 0.3003, 0.7878, 0.4651], ["Ca", 0.3354, 0.2533, 0.9115], ["Ca", 0.6486, 0.026, 0.2257], ["Ca", 0.169, 0.7006, 0.6989], ["Ca", 0.0256, 0.946, 0.4038], ["Ca", 0.5451, 0.9037, 0.4691], ["O", 0.6284, 0.9723, 0.8594], ["O", 0.2644, 0.1656, 0.0644], ["Ca", 0.0742, 0.2339, 0.8158], ["O", 0.2444, 0.1361, 0.7678], ["O", 0.2348, 0.375, 0.7982], ["O", 0.6099, 0.1029, 0.4106], ["O", 0.6339, 0.2479, 0.7316], ["O", 0.7993, 0.0551, 0.6953], ["O", 0.3132, 0.4919, 0.3403], ["O", 0.1175, 0.061, 0.267], ["Ca", 0.6873, 0.5218, 0.3488], ["Sc", 0.9445, 0.0796, 0.1958], ["O", 0.7361, 0.6127, 0.5056], ["O", 0.026, 0.2025, 0.1084], ["O", 0.4537, 0.7306, 0.4145], ["Ca", 0.7367, 0.2465, 0.3115], ["Sc", 0.3688, 0.4922, 0.755], ["Ca", 0.8619, 0.4437, 0.5461], ["Sc", 0.2791, 0.2767, 0.6484], ["Sc", 0.9278, 0.4604, 0.8064], ["O", 0.7788, 0.5071, 0.7267], ["O", 0.728, 0.8691, 0.5415], ["O", 0.6729, 0.4638, 0.9879], ["O", 0.8226, 0.6933, 0.0316], ["Ca", 0.0821, 0.7829, 0.1699], ["O", 0.0904, 0.8668, 0.7567], ["Ca", 0.172, 0.9734, 0.902], ["Sc", 0.0691, 0.6689, 0.4155], ["O", 0.9944, 0.064, 0.8587], ["O", 0.9468, 0.778, 0.4548], ["O", 0.1596, 0.8139, 0.3536], ["O", 0.5686, 0.2422, 0.1868], ["Ca", 0.4908, 0.5408, 0.0166], ["Ca", 0.1644, 0.5057, 0.9261], ["O", 0.3092, 0.6349, 0.8319], ["Sc", 0.6909, 0.9076, 0.7108], ["Ca", 0.6823, 0.7775, 0.9301], ["Ca", 0.4589, 0.3866, 0.2609], ["O", 0.307, 0.7538, 0.1734], ["O", 0.8344, 0.3993, 0.3614], ["O", 0.4578, 0.9957, 0.1874], ["Ca", 0.9973, 0.2143, 0.4813], ["Sc", 0.7967, 0.8062, 0.1708], ["O", 0.3384, 0.2265, 0.2715], ["Sc", 0.3124, 0.7436, 0.9895], ["O", 0.0321, 0.5908, 0.8036], ["O", 0.8089, 0.2483, 0.8976], ["O", 0.6263, 0.7473, 0.7518], ["Ca", 0.5047, 0.9474, 0.999], ["Ca", 0.6454, 0.2591, 0.0147], ["O", 0.084, 0.6031, 0.2473], ["O", 0.5245, 0.5324, 0.6728], ["Ca", 0.4384, 0.8078, 0.7531], ["O", 0.9347, 0.905, 0.1851], ["O", 0.5305, 0.9494, 0.6515], ["Sc", 0.2547, 0.5925, 0.2179], ["Ca", 0.7746, 0.0554, 0.5023], ["Ca", 0.5912, 0.2732, 0.5479], ["Sc", 0.1722, 0.2122, 0.2063], ["Ca", 0.5122, 0.7448, 0.2189], ["Ca", 0.2259, 0.0007, 0.6223], ["Ca", 0.9741, 0.7522, 0.8916], ["O", 0.7906, 0.2495, 0.5438], ["O", 0.5836, 0.5573, 0.1899], ["O", 0.4186, 0.1971, 0.6007], ["Sc", 0.6697, 0.6188, 0.6593], ["Ca", 0.8012, 0.032, 0.9329], ["O", 0.8068, 0.6542, 0.2636], ["O", 0.2984, 0.8232, 0.6281], ["Ca", 0.4125, 0.1348, 0.4205], ["O", 0.3369, 0.9626, 0.437], ["O", 0.1393, 0.7854, 0.9934], ["O", 0.0135, 0.3819, 0.9315], ["O", 0.6818, 0.8471, 0.3061], ["Ca", 0.6273, 0.4161, 0.8097], ["Sc", 0.9077, 0.294, 0.0366], ["O", 0.6972, 0.908, 0.0761], ["O", 0.4964, 0.736, 0.0113], ["O", 0.9501, 0.3316, 0.6965], ["Sc", 0.8006, 0.222, 0.7189], ["O", 0.3128, 0.4404, 0.5916], ["O", 0.2971, 0.5369, 0.0687], ["Sc", 0.9739, 0.4552, 0.2829], ["Sc", 0.7842, 0.757, 0.4264], ["Sc", 0.9593, 0.9691, 0.724], ["O", 0.1728, 0.2711, 0.5224], ["O", 0.0304, 0.039, 0.5729], ["O", 0.0261, 0.5018, 0.4546], ["O", 0.7976, 0.1554, 0.1244]]}, "structure_after_r2scan": {"lattice_angstrom": [[11.571, -0.289, 0.318], [-0.289, 11.498, 0.19], [0.318, 0.19, 12.034]], "sites_fractional": [["O", 0.9123, 0.0793, 0.3603], ["O", 0.5504, 0.3789, 0.4009], ["O", 0.1831, 0.6349, 0.5185], ["Sc", 0.431, 0.1584, 0.1317], ["O", 0.8375, 0.8643, 0.829], ["Ca", 0.4818, 0.1069, 0.7656], ["O", 0.4579, 0.1436, 0.9648], ["O", 0.4523, 0.424, 0.8718], ["O", 0.0782, 0.3137, 0.301], ["Sc", 0.1984, 0.4584, 0.4788], ["O", 0.8538, 0.3999, 0.1542], ["Ca", 0.4739, 0.547, 0.4869], ["O", 0.3524, 0.8922, 0.897], ["Sc", 0.7565, 0.5173, 0.081], ["Ca", 0.2951, 0.9551, 0.2721], ["Sc", 0.2977, 0.7776, 0.4682], ["Ca", 0.3245, 0.2714, 0.9194], ["Ca", 0.6527, 0.0192, 0.2206], ["Ca", 0.1576, 0.6949, 0.7037], ["Ca", 0.0447, 0.9496, 0.4189], ["Ca", 0.5388, 0.8997, 0.4847], ["O", 0.6458, 0.0197, 0.866], ["O", 0.3104, 0.2895, 0.1013], ["Ca", 0.0584, 0.249, 0.8135], ["O", 0.2562, 0.1416, 0.7763], ["O", 0.2289, 0.3834, 0.7979], ["O", 0.6181, 0.1007, 0.4056], ["O", 0.6341, 0.259, 0.7445], ["O", 0.8165, 0.0437, 0.6774], ["O", 0.3101, 0.4966, 0.3401], ["O", 0.1244, 0.0292, 0.2359], ["Ca", 0.6937, 0.5112, 0.3306], ["Sc", 0.9565, 0.0653, 0.1968], ["O", 0.6892, 0.6054, 0.4869], ["O", 0.0448, 0.1918, 0.0929], ["O", 0.4488, 0.7326, 0.4012], ["Ca", 0.7323, 0.2542, 0.2807], ["Sc", 0.3658, 0.5078, 0.7536], ["Ca", 0.8554, 0.4416, 0.5551], ["Sc", 0.2819, 0.2829, 0.654], ["Sc", 0.8947, 0.4723, 0.8244], ["O", 0.7821, 0.5468, 0.7062], ["O", 0.7109, 0.8349, 0.5607], ["O", 0.7326, 0.4486, 0.9357], ["O", 0.8205, 0.6769, 0.0359], ["Ca", 0.0913, 0.8108, 0.1751], ["O", 0.0993, 0.8663, 0.7563], ["Ca", 0.1759, 0.9728, 0.8932], ["Sc", 0.0541, 0.6676, 0.4148], ["O", 0.0043, 0.0603, 0.8512], ["O", 0.9387, 0.7805, 0.4572], ["O", 0.1649, 0.807, 0.3618], ["O", 0.5749, 0.2421, 0.1611], ["Ca", 0.4651, 0.5333, 0.0204], ["Ca", 0.1492, 0.5122, 0.9305], ["O", 0.2978, 0.6399, 0.8338], ["Sc", 0.6882, 0.9236, 0.7317], ["Ca", 0.6823, 0.7554, 0.9386], ["Ca", 0.4447, 0.3785, 0.2541], ["O", 0.3024, 0.7693, 0.1714], ["O", 0.8272, 0.3912, 0.375], ["O", 0.4672, 0.9868, 0.1733], ["Ca", 0.0018, 0.2201, 0.4767], ["Sc", 0.7944, 0.7907, 0.1676], ["O", 0.3283, 0.1667, 0.2784], ["Sc", 0.3053, 0.7445, 0.993], ["O", 0.0177, 0.5985, 0.8222], ["O", 0.8245, 0.212, 0.906], ["O", 0.6207, 0.7594, 0.7735], ["Ca", 0.5084, 0.9465, 0.9892], ["Ca", 0.6399, 0.2356, 0.9578], ["O", 0.0773, 0.6064, 0.251], ["O", 0.5211, 0.5722, 0.6719], ["Ca", 0.4334, 0.7932, 0.7552], ["O", 0.9274, 0.9038, 0.1375], ["O", 0.5341, 0.9611, 0.663], ["Sc", 0.2478, 0.6037, 0.2214], ["Ca", 0.7767, 0.0463, 0.4963], ["Ca", 0.6073, 0.2645, 0.5438], ["Sc", 0.177, 0.2162, 0.204], ["Ca", 0.5055, 0.775, 0.2035], ["Ca", 0.2403, 0.9923, 0.6298], ["Ca", 0.9729, 0.7585, 0.9088], ["O", 0.7989, 0.2389, 0.556], ["O", 0.596, 0.5241, 0.1606], ["O", 0.4212, 0.2019, 0.6004], ["Sc", 0.6778, 0.6665, 0.646], ["Ca", 0.8229, 0.0161, 0.9549], ["O", 0.8205, 0.6584, 0.2772], ["O", 0.3076, 0.8076, 0.6263], ["Ca", 0.424, 0.1411, 0.4266], ["O", 0.3433, 0.9609, 0.4509], ["O", 0.1376, 0.7923, 0.9985], ["O", 0.9975, 0.3867, 0.9356], ["O", 0.6888, 0.8506, 0.3097], ["Ca", 0.6231, 0.4455, 0.7834], ["Sc", 0.9074, 0.2761, 0.0421], ["O", 0.6781, 0.8799, 0.0815], ["O", 0.4877, 0.7271, 0.0113], ["O", 0.9232, 0.3457, 0.7153], ["Sc", 0.7978, 0.2086, 0.7269], ["O", 0.3274, 0.4544, 0.5949], ["O", 0.2783, 0.5621, 0.067], ["Sc", 0.972, 0.4441, 0.29], ["Sc", 0.7741, 0.7521, 0.4186], ["Sc", 0.9676, 0.9671, 0.7238], ["O", 0.1656, 0.2933, 0.5436], ["O", 0.0571, 0.0386, 0.5771], ["O", 0.0218, 0.4898, 0.4511], ["O", 0.8084, 0.1367, 0.1384]]}, "run_times": ["r²SCAN and HSE06 on the channel's crystal in our DFT code (4 atoms): 11 s on 16 vCPUs (Intel Xeon).", "melt and quench of the insulator on the channel with PET-MAD, 10 runs (287 atoms): 1,112 to 1,714 s each on 16 vCPUs (AMD EPYC, Intel Xeon).", "r²SCAN relaxation of the stack in our DFT code, 10 runs (377 atoms): 511 to 2,278 s each on 16 vCPUs (Intel Xeon).", "melt, quench and vibrations of the glass with PET-MAD, on its energy's gradient, 6 runs (110 atoms): 3,689 to 4,301 s each on 4 vCPUs (AMD EPYC).", "r²SCAN relaxation of the glass in our DFT code, 6 runs (110 atoms): 99 to 524 s each on 16 vCPUs (AMD EPYC, Intel Xeon).", "levels of the glass in our DFT code, once with HSE06 and twice with dielectric-dependent PBE0, 6 runs (110 atoms): 279 to 791 s each on 16 vCPUs (AMD EPYC, Intel Xeon)."]}